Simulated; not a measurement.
{"step": "CH3NH* → CH2NH* + H*", "face": "CoSi₂(110)", "about": "Part of a network of reactions for the thermal atomic layer deposition of CoSi2 on itself. The slab was cut from the crystal at rev-vdW-DF2's lattice (a = 5.349 Å), and is 7.6 Å thick, with its lowest 60% of atoms held and Co and Si outermost. In rev-vdW-DF2 its surface energy is 16% above that of the lowest face that was tried, (111), at chemical potentials midway between those of the film's equilibria with its two neighbouring solids. In rev-vdW-DF2's tests of this slab with Cl, CO and an adatom, a finer k-mesh than the energies' moved an energy of adsorption by up to 0.03 eV (1.8%), a wider cell (where the site was the same) by 0.02 eV (1.3%), and more held layers by 0.03 eV (1.8%), where the percentages are of those energies' mean size.", "method": "Plane-wave PAW DFT in our DFT code. rev-vdW-DF2 made the structures and vibrations, from starts that learned potentials proposed, and r²SCAN+rVV10, optB88-vdW and RPBE are single points on those structures. optB88-vdW is close kin to rev-vdW-DF2, so their agreement shows little, and RPBE has no dispersion, so it binds large fragments too weakly. A star marks what is adsorbed. Each fragment is alone in its cell on a clean face, where a film that grows is crowded and rough. Energies are electronic, with no zero-point energy unless they say so. The slab is Co30Si60, with its lowest 54 atoms held, in a cell of 1.21 nm² by 25 Å, with a dipole correction. Its k-mesh is 2×2 shifted for structures and 3×3 shifted for energies, which are extrapolated from a Gaussian smearing of 0.2 eV. Each energy had a search for lower electronic states. rev-vdW-DF2's also tested for a magnet, and the other methods have spin only where it found one. Wavenumbers are with the slab held still, so by the reduced mass the stretch of a bond to one of its atoms is too low, by up to about half where that atom is much the lighter. Reactants and products are each at their lowest found, and apart, from runs that aren't among those timed here. Atoms count as bonded within 1.22 times the sum of their covalent radii plus 0.1 Å, and hollows of different stacking aren't told apart.", "search": "The learned potential PET-MAD began 18 scans and 40 guesses with the bonds half made, and refined the lowest, which it also tried at 24 other places. Another learned potential climbed from 32 copies of the lowest tops. DFT tried 1 of the lowest paths, and a lower one may exist. Moves between sites and conformers are taken to be faster than the step. One calculator jumped between all these structures, which is the likely cause of any warning on its trajectory's energy.", "known_errors": ["Against 15 barriers of small molecules on Ru, Rh, Ir and NiAl, derived from measurements (three are those of functionals that match molecular beams, one of them RPBE), the mean absolute error was 0.41 eV (46% of the mean size) in rev-vdW-DF2, 0.50 (55%) in r²SCAN+rVV10, 0.35 (39%) in optB88-vdW and 0.16 (18%) in RPBE. On average rev-vdW-DF2 put the 7 from the gas 0.56 eV (77%) too low, the 5 splittings on the surface 0.29 eV (31%) too low and the 3 recombinations 0.28 eV (22%) too high. In rev-vdW-DF2, 29 differences between them of over 0.2 eV (0.87 on average) were 58% off, and 86% had the right sign. So rev-vdW-DF2 missed our pass mark (0.2 eV and 25%, with differences under 50% off and 85% right in sign). RPBE met it. Trends between faces are barely tested. No measured case had a halogen, a precursor or a large ligand, or was on Mo or a silicide.", "A random 162 steps were searched again on PET-MAD alone, about three times as hard and from another seed. In rev-vdW-DF2 its top was over 0.1 eV lower (about 14% of a typical barrier) in 24, and that much higher in 11. Only 10 of the lower ones were converged saddles that lead to the products, and those were at most 0.5 eV lower.", "As a test of the program alone, VASP made r²SCAN+rVV10 single points on the same structures for 1099 steps of smaller fragments without spin. Its barriers differed from our DFT code's by a mean 0.004 eV (0.6% of their mean size), and by at most 0.03."], "outcome": "The top is a saddle that was converged on DFT's forces, with a negative curvature along its mode. DFT relaxations from its two sides gave the structures before and after it. Those could stop at 0.05 eV/Å, so either may be a shelf and no true minimum.", "top_above_the_reactants_eV": {"rev-vdW-DF2": 0.97, "r²SCAN+rVV10": 0.87, "optB88-vdW": 1.07, "RPBE": 1.08, "range": "0.21 eV, 21% of their mean size (0.20 eV without RPBE)"}, "reaction_energy_eV": {"rev-vdW-DF2": 0.48, "r²SCAN+rVV10": 0.4, "optB88-vdW": 0.43, "RPBE": 0.47, "range": "0.08 eV, 18% of their mean size (0.08 eV without RPBE)", "signs": "agree"}, "rates": {"about": "By transition-state theory, at kT/h over the highest in free energy of the top and the two sides, with no tunnelling, diffusion or count of equivalent paths. Where two fragments meet, a constant is per site, and is to be multiplied by both coverages. The adsorbate's atoms vibrate harmonically on a rigid slab, with imaginary modes and those under 50 cm⁻¹ raised to that, which understates the entropy of what is loosely bound.", "°C": [200, 300, 400], "forward": {"rev-vdW-DF2_zero_point_change_to_the_top_eV": -0.14, "rev-vdW-DF2_prefactor_over_the_top_at_300_°C_per_s": "1.9e+12", "log10_rate_constant_per_s": {"rev-vdW-DF2": [3.4, 5.0, 6.1], "r²SCAN+rVV10": [4.4, 5.8, 6.8], "optB88-vdW": [2.3, 4.1, 5.3], "RPBE": [2.3, 4.0, 5.3], "range": [2.1, 1.8, 1.5], "range_without_RPBE": [2.1, 1.7, 1.5]}}, "backward": {"rev-vdW-DF2_zero_point_change_to_the_top_eV": 0.02, "rev-vdW-DF2_prefactor_over_the_top_at_300_°C_per_s": "3.3e+12", "log10_rate_constant_per_s": {"rev-vdW-DF2": [7.1, 8.1, 8.7], "r²SCAN+rVV10": [7.2, 8.2, 8.8], "optB88-vdW": [5.5, 6.7, 7.6], "RPBE": [5.8, 7.0, 7.9], "range": [1.7, 1.5, 1.2], "range_without_RPBE": [1.7, 1.5, 1.2]}}}, "in_rev-vdW-DF2": {"apart": {"CH3NH*": "N to 2 Si", "CH2NH*": "C to 1 Si; N to 1 Si", "H*": "H to 1 Co and 1 Si"}, "along_the_path": {"before": {"eV_against_the_top_on_the_structures_mesh": -0.92, "parting_C1–H3_Å": 1.1, "bonded": "N to 1 Co and 1 Si"}, "top": {"eV_against_the_top_on_the_structures_mesh": 0.0, "parting_C1–H3_Å": 1.62, "bonded": "C to 1 Co; H to 1 Co; N to 1 Co and 1 Si"}, "after": {"eV_against_the_top_on_the_structures_mesh": -0.23, "parting_C1–H3_Å": 2.33, "bonded": "C to 1 Co; H to 1 Co and 1 Si; N to 1 Co and 1 Si"}}, "at_the_top": {"bonds_to_the_slab_Å": {"C1–Co(s)": [2.04], "H3–Co(s)": [1.54], "N5–Si(s)": [1.83], "N5–Co(s)": [2.0]}, "own_bonds_Å": {"C1–H2": 1.09, "C1–H4": 1.09, "C1–N5": 1.41, "N5–H6": 1.03}, "bader_charge_e": -0.63, "bader_charges_e": {"C1": 0.29, "H2": 0.07, "H3": -0.07, "H4": 0.07, "N5": -1.38, "H6": 0.39}, "work_function_eV": {"clean": 5.09, "with_it": 4.49}, "d_band_centre_of_the_bonded_atoms_when_clean_eV": -1.17, "largest_move_of_a_slab_atom_Å": 0.24, "wavenumbers_cm-1": "835i 160 250 343 453 466 531 791 874 1074 1092 1152 1321 1426 1829 2999 3085 3242", "structure_Å": "C1 0.00 0.00 2.16; H2 0.31 0.98 2.53; H3 1.38 -0.45 1.44; H4 0.02 -0.81 2.90; N5 -1.14 0.01 1.34; H6 -1.75 -0.82 1.41; Co(s) 0.47 -0.36 0.21; Si(s) -1.47 1.21 -0.01"}}, "run_times": ["a search for a fragment's poses with the learned potential PET-MAD (96 atoms): 174 s on 16 vCPUs (Intel Xeon).", "a search for a step's saddles with the learned potential PET-MAD (96 atoms): 1,495 s on 16 vCPUs (AMD EPYC).", "rev-vdW-DF2 search for a saddle and its ends in our DFT code, with the learned potential PET-MAD choosing the steps (96 atoms): 891 s on 16 vCPUs (Intel Xeon).", "rev-vdW-DF2 relaxation of a slab in our DFT code (90 atoms): 25 s on 16 vCPUs (AMD EPYC).", "rev-vdW-DF2 single point on a slab in our DFT code, with a search for lower electronic states, 3 runs (90 to 96 atoms): 59 to 470 s each on 16 vCPUs (AMD EPYC, Intel Xeon).", "r²SCAN+rVV10 single point on a slab in our DFT code, with a search for lower electronic states, 2 runs (90 to 96 atoms): 132 to 157 s each on 16 vCPUs (AMD EPYC).", "optB88-vdW single point on a slab in our DFT code, with a search for lower electronic states, 2 runs (90 to 96 atoms): 98 to 154 s each on 16 vCPUs (Intel Xeon).", "RPBE single point on a slab in our DFT code, with a search for lower electronic states, 2 runs (90 to 96 atoms): 38 to 39 s each on 16 vCPUs (AMD EPYC).", "searches for saddles and their ends with a learned potential, and not DFT (96 atoms): 10 s on one shared H100.", "rev-vdW-DF2 force constants of an adsorbate by finite differences in our DFT code (96 atoms): 450 s on 16 vCPUs (AMD EPYC)."]}